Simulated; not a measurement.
{"series": "Ions by the loss of OMe from M(OH)(OMe), in the gas", "what_changes": "the central atom, M", "about": "These values are gathered from the members' own records, and the series may have further members that aren't given here. A pair of members is compared in the methods that have both. The methods disagree on it if two put it in opposite orders, each by more than any stated margin, and it's otherwise too close to tell if one is within that margin. Signs are counted likewise. A percentage is null where the mean size is within the margin. Agreement between methods doesn't show that they're right.", "quantities": [{"quantity": "the threshold at 0 K of dissociative attachment, with the electron on what is lost, in eV", "methods_and_checks": ["A threshold is the least energy that an electron has to bring for the parts at rest, with no barrier or resonance calculated, and a negative one means that the step gives out energy. Single points in PySCF, in a triple-zeta basis with diffuse functions (quadruple zeta for CCSD(T)), on ωB97X-D3(BJ) structures, with a shared spin–orbit shift and, unless the value is vertical, zero-point energy. A member may never have been made. Each ion has the lowest form that any start reached. Other isomers weren't searched for, and may lie lower. Thresholds of attachment aren't checked against measurements."], "members": [{"member": "e⁻ + Mg(OH)(OMe) → Mg(OH) + OCH3⁻", "ωB97M-V": 2.6, "PBE0-D3(BJ)": 2.38, "r²SCAN-D4": 2.38, "B2GP-PLYP-D3(BJ)": 2.55, "CCSD(T)": 2.62}, {"member": "e⁻ + Se(OH)(OMe) → Se(OH) + OCH3⁻", "ωB97M-V": 0.9, "PBE0-D3(BJ)": 0.91, "r²SCAN-D4": 0.87, "B2GP-PLYP-D3(BJ)": 0.91, "CCSD(T)": 0.96}, {"member": "e⁻ + Te(OH)(OMe) → Te(OH) + OCH3⁻", "ωB97M-V": 0.82, "PBE0-D3(BJ)": 0.83, "r²SCAN-D4": 0.79, "B2GP-PLYP-D3(BJ)": 0.86, "CCSD(T)": 0.91}], "agreement": {"margin": 0.05, "all methods": {"on_each_member's_sign": {"agree": 3, "disagree": 0}, "on_each_pair's_order": {"agree": 2, "disagree": 0, "too_close_to_tell": 1}}, "PBE0-D3(BJ) against ωB97M-V": {"on_each_member's_sign": {"agree": 3, "disagree": 0}, "on_each_pair's_order": {"agree": 3, "disagree": 0}, "mean_difference": -0.0667, "mean_absolute_difference_as_percent_of_the_mean_size": 5.6, "mean_absolute_difference_in_changes_between_members_as_percent_of_their_mean_size": 12.9}, "r²SCAN-D4 against ωB97M-V": {"on_each_member's_sign": {"agree": 3, "disagree": 0}, "on_each_pair's_order": {"agree": 3, "disagree": 0}, "mean_difference": -0.0933, "mean_absolute_difference_as_percent_of_the_mean_size": 6.5, "mean_absolute_difference_in_changes_between_members_as_percent_of_their_mean_size": 10.7}, "B2GP-PLYP-D3(BJ) against ωB97M-V": {"on_each_member's_sign": {"agree": 3, "disagree": 0}, "on_each_pair's_order": {"agree": 2, "disagree": 0, "too_close_to_tell": 1}, "mean_difference": 0.0, "mean_absolute_difference_as_percent_of_the_mean_size": 2.3, "mean_absolute_difference_in_changes_between_members_as_percent_of_their_mean_size": 5.1}, "CCSD(T) against ωB97M-V": {"on_each_member's_sign": {"agree": 3, "disagree": 0}, "on_each_pair's_order": {"agree": 2, "disagree": 0, "too_close_to_tell": 1}, "mean_difference": 0.0567, "mean_absolute_difference_as_percent_of_the_mean_size": 3.9, "mean_absolute_difference_in_changes_between_members_as_percent_of_their_mean_size": 3.9}}}, {"quantity": "the threshold at 0 K of dissociative ionisation, in eV", "methods_and_checks": ["A threshold is the least energy that an electron has to bring for the parts at rest, with no barrier or resonance calculated, and a negative one means that the step gives out energy. Single points in PySCF, in a triple-zeta basis with diffuse functions (quadruple zeta for CCSD(T)), on ωB97X-D3(BJ) structures, with a shared spin–orbit shift and, unless the value is vertical, zero-point energy. A member may never have been made. Each ion has the lowest form that any start reached. Other isomers weren't searched for, and may lie lower. The check that follows covers only the members that are marked as within it. On 16 measured thresholds of dissociative ionisation (of halomethanes, three hydrides and three carbonyls), ωB97M-V is off by a mean of 0.25 eV (2.1%), which passes the limit of 3% that was set beforehand, as do its trends."], "members": [{"member": "e⁻ + Mg(OH)(OMe) → Mg(OH)⁺ + OCH3 + 2 e⁻", "ωB97M-V": 11.39, "PBE0-D3(BJ)": 11.3, "r²SCAN-D4": 11.25, "B2GP-PLYP-D3(BJ)": 11.51, "CCSD(T)": 11.55}, {"member": "e⁻ + Se(OH)(OMe) → Se(OH)⁺ + OCH3 + 2 e⁻", "ωB97M-V": 11.49, "PBE0-D3(BJ)": 11.38, "r²SCAN-D4": 11.34, "B2GP-PLYP-D3(BJ)": 11.49, "CCSD(T)": 11.64}, {"member": "e⁻ + Te(OH)(OMe) → Te(OH)⁺ + OCH3 + 2 e⁻", "ωB97M-V": 10.9, "PBE0-D3(BJ)": 10.78, "r²SCAN-D4": 10.72, "B2GP-PLYP-D3(BJ)": 10.9, "CCSD(T)": 11.02}], "agreement": {"margin": 0.05, "all methods": {"on_each_member's_sign": {"agree": 3, "disagree": 0}, "on_each_pair's_order": {"agree": 2, "disagree": 0, "too_close_to_tell": 1}}, "PBE0-D3(BJ) against ωB97M-V": {"on_each_member's_sign": {"agree": 3, "disagree": 0}, "on_each_pair's_order": {"agree": 3, "disagree": 0}, "mean_difference": -0.107, "mean_absolute_difference_as_percent_of_the_mean_size": 0.9, "mean_absolute_difference_in_changes_between_members_as_percent_of_their_mean_size": 5.1}, "r²SCAN-D4 against ωB97M-V": {"on_each_member's_sign": {"agree": 3, "disagree": 0}, "on_each_pair's_order": {"agree": 3, "disagree": 0}, "mean_difference": -0.157, "mean_absolute_difference_as_percent_of_the_mean_size": 1.4, "mean_absolute_difference_in_changes_between_members_as_percent_of_their_mean_size": 6.8}, "B2GP-PLYP-D3(BJ) against ωB97M-V": {"on_each_member's_sign": {"agree": 3, "disagree": 0}, "on_each_pair's_order": {"agree": 2, "disagree": 0, "too_close_to_tell": 1}, "mean_difference": 0.04, "mean_absolute_difference_as_percent_of_the_mean_size": 0.4, "mean_absolute_difference_in_changes_between_members_as_percent_of_their_mean_size": 20.3}, "CCSD(T) against ωB97M-V": {"on_each_member's_sign": {"agree": 3, "disagree": 0}, "on_each_pair's_order": {"agree": 3, "disagree": 0}, "mean_difference": 0.143, "mean_absolute_difference_as_percent_of_the_mean_size": 1.3, "mean_absolute_difference_in_changes_between_members_as_percent_of_their_mean_size": 6.8}}}, {"quantity": "the threshold at 0 K of dissociative attachment, with the electron on what remains, in eV", "methods_and_checks": ["A threshold is the least energy that an electron has to bring for the parts at rest, with no barrier or resonance calculated, and a negative one means that the step gives out energy. Single points in PySCF, in a triple-zeta basis with diffuse functions (quadruple zeta for CCSD(T)), on ωB97X-D3(BJ) structures, with a shared spin–orbit shift and, unless the value is vertical, zero-point energy. A member may never have been made. Each ion has the lowest form that any start reached. Other isomers weren't searched for, and may lie lower. Thresholds of attachment aren't checked against measurements."], "members": [{"member": "e⁻ + Mg(OH)(OMe) → Mg(OH)⁻ + OCH3", "ωB97M-V": 2.87, "PBE0-D3(BJ)": 2.65, "r²SCAN-D4": 2.76, "B2GP-PLYP-D3(BJ)": 3.0, "CCSD(T)": 3.01}, {"member": "e⁻ + Se(OH)(OMe) → Se(OH)⁻ + OCH3", "ωB97M-V": 0.65, "PBE0-D3(BJ)": 0.61, "r²SCAN-D4": 0.58, "B2GP-PLYP-D3(BJ)": 0.71, "CCSD(T)": 0.73}, {"member": "e⁻ + Te(OH)(OMe) → Te(OH)⁻ + OCH3", "ωB97M-V": 0.51, "PBE0-D3(BJ)": 0.45, "r²SCAN-D4": 0.45, "B2GP-PLYP-D3(BJ)": 0.62, "CCSD(T)": 0.63}], "agreement": {"margin": 0.05, "all methods": {"on_each_member's_sign": {"agree": 3, "disagree": 0}, "on_each_pair's_order": {"agree": 3, "disagree": 0}}, "PBE0-D3(BJ) against ωB97M-V": {"on_each_member's_sign": {"agree": 3, "disagree": 0}, "on_each_pair's_order": {"agree": 3, "disagree": 0}, "mean_difference": -0.107, "mean_absolute_difference_as_percent_of_the_mean_size": 7.9, "mean_absolute_difference_in_changes_between_members_as_percent_of_their_mean_size": 7.6}, "r²SCAN-D4 against ωB97M-V": {"on_each_member's_sign": {"agree": 3, "disagree": 0}, "on_each_pair's_order": {"agree": 3, "disagree": 0}, "mean_difference": -0.08, "mean_absolute_difference_as_percent_of_the_mean_size": 6.0, "mean_absolute_difference_in_changes_between_members_as_percent_of_their_mean_size": 2.1}, "B2GP-PLYP-D3(BJ) against ωB97M-V": {"on_each_member's_sign": {"agree": 3, "disagree": 0}, "on_each_pair's_order": {"agree": 3, "disagree": 0}, "mean_difference": 0.1, "mean_absolute_difference_as_percent_of_the_mean_size": 7.4, "mean_absolute_difference_in_changes_between_members_as_percent_of_their_mean_size": 3.0}, "CCSD(T) against ωB97M-V": {"on_each_member's_sign": {"agree": 3, "disagree": 0}, "on_each_pair's_order": {"agree": 3, "disagree": 0}, "mean_difference": 0.113, "mean_absolute_difference_as_percent_of_the_mean_size": 8.4, "mean_absolute_difference_in_changes_between_members_as_percent_of_their_mean_size": 2.5}}}]}